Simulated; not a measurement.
{"formula": "Ag2TaF8", "space_group": "C2/m", "property": "magnetic ordering temperature, exchange couplings and magnons", "method": {"name": "r²SCAN linear response, with a classical Monte Carlo", "program": "The DFT code and UppASD 6.0.2"}, "notes": ["These values belong to the calculated collinear order, which may well not be the real one, and another order would have others.", "The spins are turned slightly, with all the electrons free to relax, and the energy is mapped on E = −Σ J e·e over pairs of unit vectors, so a positive J favours parallel spins.", "The model leaves out anisotropy, which can hold a collinear order against a small gain.", "The Curie–Weiss temperature is much rougher than an ordering temperature, and can have the wrong sign where couplings compete.", "A coupling's neighbours are the number of such pairs that an atom of its first site has, on average.", "An element's sites are numbered as they come in the structure.", "The values leave out spin–orbit coupling.", "The remaining notes are on the crystal's structure and ground state.", "Without a U, r²SCAN+rVV10 can turn an insulating oxide or halide with moments into a metal.", "r²SCAN+rVV10 can give a metal moments that are too large, or that the real one lacks, and can choose the wrong order."], "caution": "Some of these results are doubtful; see the notes after them.", "values": {"curie_temperature_K": null, "mean_field_temperature_K": 208, "curie_weiss_temperature_K": 206, "model_keeps_the_order": false, "magnon_bandwidth_meV": null, "mean_spins_with_what_they_induce_μB": {"Ag": 0.5}, "chief_couplings": [{"pair": "Ag–Ag", "distance_Å": 3.33, "neighbours": 1, "J_meV": 4.6}, {"pair": "Ag–Ag", "distance_Å": 3.38, "neighbours": 1, "J_meV": 6.3}, {"pair": "Ag–Ag", "distance_Å": 4.45, "neighbours": 2, "J_meV": 26.0}, {"pair": "Ag–Ag", "distance_Å": 8.15, "neighbours": 1, "J_meV": 0.18}, {"pair": "Ag–Ag", "distance_Å": 8.9, "neighbours": 2, "J_meV": -4.1}, {"pair": "Ag–Ag", "distance_Å": 11.45, "neighbours": 1, "J_meV": -2.0}]}, "structure": {"cell": {"a": 9.529, "b": 7.672, "c": 4.452, "beta": 104.98}, "sites": [["Ag", "4i", 0.3638, 0, 0.6791], ["Ta", "2a", 0, 0, 0], ["F", "4i", 0.1257, 0, 0.7311], ["F", "4i", 0.3922, 0, 0.1993], ["F", "8j", 0.1191, 0.1776, 0.2368]], "relaxed_in": "r²SCAN+rVV10", "starting_structure": "a calculated one from the Alexandria database"}, "ground_state": {"method": "r²SCAN+rVV10", "program": "dft", "energy_above_hull_meV_per_atom": 41, "magnetic_order": "ferromagnetic", "kind_of_order_is_decided_in_this_method": false}, "notes_on_the_results": {"notes": ["An oxide or a halide without a gap is often a false metal, whose couplings can be far from the real crystal's.", "In this calculation it is a metal. The moment on F2 (0.16 μB) counts as induced, and not as a spin. Induced moments are by Hirshfeld's partitioning. Divalent silver is like divalent copper, for which KCuF₃ came out over four times too warm, and it has hardly been tested here.", "All of one atom's couplings add up to: Ag +53.4 meV. The model fades them out between 12 and 24 Å, and each sum is of the faded ones, though the chief couplings are given whole.", "Cooled in UppASD, the model ends in a spiral or canted state, 0.16 meV per spin below this order. That gain is 0.6% of the cooled state's energy. In that state the Ag–Ag pairs at 8.15 Å that are parallel in this order have a mean cosine of −1.00, and the Ag–Ag pairs at 11.30 Å that are parallel in this order have a mean cosine of −1.00.", "In a classical Monte Carlo (UppASD) the cooled state orders at 14 K, against 208 K in mean field. Since that state isn't the collinear order that was calculated, only the mean-field figure, which is nearly the same for both, is given as a value. Its couplings of over a twentieth of the strongest join the spins only into chains. The Monte Carlo's figure then rests on what little holds the order together, and on the shape of the sample that was simulated, so it isn't given as a value. Whether and where the real crystal orders would also depend on quantum fluctuations and on the anisotropy, which is left out.", "The response is on a k-mesh of 660 points, with a smearing of 0.1 eV.", "A metal's distant couplings converge slowly. In our test on 142 metals of up to 16 atoms, by the force theorem, a k-mesh 1.5 times as fine, with the couplings faded out by 36 Å, changed the mean-field temperature by a median 1%. It changed those stiffnesses and magnon speeds that we would give as values by a median 3%, and one in ten by over 14%, and it reversed the order's stability against small turns in 9 of the metals.", "The remaining notes are on the crystal's structure and ground state.", "The magnetic order is undecided, since the lowest states are too close to rank with confidence.", "The ground state's Fermi level lies about 0.5 eV below a gap of about 2.8 eV, with 1 hole between them for every 11 atoms."]}, "run_times": {"this_property": ["r²SCAN single point (11 atoms, 108 k-points, spin-polarised, light settings): 18 s on 4 vCPUs (AMD EPYC).", "r²SCAN single point with exchange couplings (11 atoms, 660 k-points, spin-polarised): 4.1 min on 8 vCPUs (Intel Xeon).", "UppASD, classical Heisenberg Monte Carlo temperature scan with the model's ground state (2 spins and 738 couplings per cell, supercells of some thousands of spins): 3.6 min on 2 vCPUs (AMD EPYC).", "Together these used 41 vCPU-minutes."]}}